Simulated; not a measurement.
{"formula": "LiSrB9O15", "space_group": "R3c", "property": "relaxed structure and formation energy", "method": {"name": "r²SCAN", "program": "dft", "known_error": "On oxides and halides in our tests, it missed measured formation enthalpies by 0.07 eV per atom and volumes by 1% on average. Its competing phases and elements may have used any of our builds. Put on one zero, their energies agreed within 0.13 meV per atom in nine of ten, but about one magnetic run in fifty ended in another state."}, "notes": ["A learned potential took the relaxation's first steps, and DFT finished it. No distortion of lower symmetry was looked for, except any that an order of spins or orbitals brings, so the crystal may be unstable against one.", "The hull is built from a list of measured and predicted phases of these elements, in the same method. Most of those were relaxed by a learned potential and then loosely by DFT, which in a few left the potential's cell as it was.", "A label such as B1 counts that element's sites, in the structure's order.", "The formation energy is relative to bcc Li, fcc Sr (ferromagnetic in r²SCAN, unlike the real metal; the moments lower that metal by about 8 meV per Sr atom), α-rhombohedral B and O₂ molecules.", "Our list of phases has no other structure of this formula, so none was compared.", "The gap in r²SCAN is typically 20 to 30% too narrow, by our tests."], "structure": {"cell": {"a": 10.623, "c": 17.6}, "sites": [["Li", "6a", 0, 0, 0.0001], ["Sr", "6a", 0, 0, 0.231], ["B", "18b", 0.062, 0.2685, 0.3957], ["B", "18b", 0.1072, 0.3357, 0.7892], ["B", "18b", 0.1251, 0.3954, 0.1828], ["O", "18b", 0.0005, 0.1722, 0.4565], ["O", "18b", 0.0113, 0.2587, 0.1767], ["O", "18b", 0.0845, 0.4054, 0.4033], ["O", "18b", 0.0993, 0.2255, 0.3314], ["O", "18b", 0.2114, 0.4435, 0.2448]], "relaxed_in": "r²SCAN", "before_relaxation": {"source": "a measured one from the Crystallography Open Database", "space_group": "R3c", "cell": {"a": 10.613, "c": 17.555}, "sites": [["Li", "6a", 0, 0, 0], ["Sr", "6a", 0, 0, 0.2292], ["B", "18b", 0.0609, 0.2687, 0.3955], ["B", "18b", 0.1077, 0.3367, 0.789], ["B", "18b", 0.1252, 0.3954, 0.1831], ["O", "18b", 0.0003, 0.1726, 0.4564], ["O", "18b", 0.0108, 0.2584, 0.177], ["O", "18b", 0.0845, 0.4056, 0.4027], ["O", "18b", 0.0984, 0.2257, 0.3315], ["O", "18b", 0.211, 0.4436, 0.2451]]}}, "values": {"formation_energy_eV_per_atom": -2.686, "energy_above_hull_meV_per_atom": 1, "cohesive_energy_eV_per_atom": 6.6, "band_gap_eV": 6.23, "gap_is_direct": true, "least_direct_gap_eV": 6.23, "density_g_per_cm3": 2.5, "volume_Å3_per_atom": 11.03, "magnetic_order": "none", "dimensions_of_bonding": 3, "is_polar": true, "nearest_neighbours_Å": {"B–O": 1.35, "Li–O": 1.98, "Sr–O": 2.71}, "neighbours": {"Li": "6 O (3 at 1.98 and 3 at 2.47 Å)", "Sr": "12 O (9 at 2.71 to 2.86 and 3 at 3.39 Å)", "B1 and B3": "3 O at 1.35 to 1.40 Å", "B2": "4 O (1 at 1.46, 2 at 1.47 and 1 at 1.48 Å)", "O1": "2 B at 1.40 Å (119° apart) and 1 Li at 1.98 Å", "O2, O3 and O4": "2 B at 1.35 to 1.48 Å (118 to 121° apart) and 1 Sr at 2.71 to 2.86 Å", "O5": "2 B at 1.35 and 1.47 Å (117° apart), 1 Li at 2.47 Å and 1 Sr at 3.39 Å"}, "shortest_distances_of_other_pairs_Å": {"Li–B": 2.63, "Sr–B": 3.32}, "lowest_mixture_of_other_formulas": [{"formula": "SrB4O7", "space_group": "Pmn2_1", "share_of_atoms": 0.462, "formation_energy_eV_per_atom": -2.823, "structure_is_from": "the Materials Project"}, {"formula": "LiB3O5", "space_group": "Pna2_1", "share_of_atoms": 0.346, "formation_energy_eV_per_atom": -2.587, "structure_is_from": "the Materials Project"}, {"formula": "B2O3", "space_group": "P3_121", "share_of_atoms": 0.192, "formation_energy_eV_per_atom": -2.544, "structure_is_from": "the Materials Project"}], "energy_above_that_mixture_meV_per_atom": 1}, "measured": ["Measured at an unlisted temperature: a = 10.613 Å and c = 17.555 Å (Penin et al., International Journal of Inorganic Materials, 2001; COD 1511710). The relaxed volume is 0.5% larger. In the measured cell, the relaxed fractional coordinates put every atom within 0.03 Å of its measured place.", "Measured: volume 10.98 Å³/atom (diffraction)."], "notes_on_the_results": {"notes": ["Through its 6 O, Li shares a face with 1 Sr, edges with 3 B, and corners with 6 B. Through its 12 O, Sr shares a face with 1 Li, edges with 6 B, and corners with 12 B. Through its 3 O, B1 shares corners with 1 Li, 2 Sr and 3 B (B–O–B 118 to 121°). Through its 4 O, B2 shares edges with 2 Sr, and corners with 1 Li and 4 B (B–O–B 117 to 121°). Through its 3 O, B3 shares an edge with 1 Li, and corners with 2 Sr and 3 B (B–O–B 117 to 120°).", "The relaxed crystal is itself among the listed phases, one from the Materials Project, and the Materials Project or the COD lists a sample in its space group.", "No moments survive from a start with parallel spins.", "The band gap is direct, at Γ."]}, "run_times": {"relaxation_and_ground_state": ["The learned potential PET-MAD, first guess at the structure, which DFT may not use (52 atoms): 12 s on 4 vCPUs (Intel Xeon).", "r²SCAN single point, 2 runs (52 atoms): 23 s (80 k-points) and 24 s (3×3×3 k-mesh, spin-polarised) on 16 vCPUs (AMD EPYC).", "r²SCAN relaxation (52 atoms, 3×3×3 k-mesh, 5 steps): 22 s on 16 vCPUs (AMD EPYC).", "r²SCAN single point with band energies, 2 runs (52 atoms, 3×3×3 k-mesh): 18 s (bands at 4 k-points) and 31 s (bands at 27 k-points) on 16 vCPUs (AMD EPYC).", "Together these used 32 vCPU-minutes."]}}